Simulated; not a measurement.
{"formula": "Sc4AuGeC", "space_group": "Cmcm", "property": "optical response and colour of a metal", "method": {"name": "r²SCAN", "program": "dft", "known_error": "In our tests on 21 metals, its reflectance near 633 nm missed the measured one by 4 percentage points in the median, but by 19 to 28 in copper, TiN and AuAl₂, and in an earlier test by 38 in VN."}, "notes": ["The spectrum is that of independent particles, without local fields or spin–orbit coupling. The free electrons' damping isn't calculated, but taken as 0.1 eV. The transitions between bands are smeared by 0.1 eV, and their lifetimes, which would smooth peaks and dips, are left out.", "A reflectance is a flat surface's at normal incidence, and the colour is that of its mirror reflection in daylight. They and ε are means over polarisations. The film is free-standing and has that mean ε, and the sunlight is AM1.5G. The sphere is far smaller than the wavelength, and a value for a range is a mean over photon energy. The dip is the lowest clear local minimum from 390 to 750 nm, and its place is only rough.", "The lowest plasmon is taken as the first energy at which ε₁ rises through zero with an ε₂ under 2, or under 5 if that zero is sharp. The strongest peak of energy loss can lie far higher. Over 8 eV ε₁ often grazes zero, so the plasmon can be many eV wide, and another zero could have counted. Its energy hasn't been tested against measurement."], "structure": {"cell": {"a": 6.289, "b": 13.641, "c": 6.263}, "sites": [["Sc", "4c", 0, 0.0814, 0.25], ["Sc", "4c", 0, 0.4173, 0.25], ["Sc", "8d", 0.25, 0.25, 0], ["Au", "4c", 0, 0.8859, 0.25], ["Ge", "4c", 0, 0.6198, 0.25], ["C", "4c", 0, 0.2503, 0.25]], "relaxed_in": "r²SCAN", "starting_structure": "a calculated one from the Alexandria database"}, "values": {"unscreened_plasma_energy_of_free_electrons_eV": 2.21, "least_unscreened_plasma_energy_over_polarisations_eV": 1.42, "polarisation_of_plasmon_and_onset": "along c", "lowest_plasmon_eV": 13.96, "interband_onset_eV": null, "reflectance_percent": {"450 nm": 43, "550 nm": 51, "633 nm": 46, "650 nm": 45}, "permittivity_at_633_nm": {"ε1": 10, "ε2": 17}, "dip_in_reflectance": {"wavelength_nm": 740, "reflectance_percent": 43}, "interband_ε2": {"0.5 eV": 18, "0.75 eV": 17, "1 eV": 20, "1.25 eV": 21, "1.5 eV": 16, "2 eV": 18, "3 eV": 13, "5 eV": 8.4}, "colour_CIELAB": {"L*": 76, "a*": -5, "b*": 6, "C*": 8}, "sunlight_absorbed_by_an_opaque_piece_percent": 53, "daylight_through_a_10_nm_film_percent": 24, "width_of_hyperbolic_range_eV": 0.0, "absorption_of_a_small_sphere_in_water_um2_per_um3": {"400 to 700 nm": 14, "700 to 1350 nm": 5.3}, "mean_interband_ε2_from_800_to_2500_nm": 19}, "ground_state": {"method": "r²SCAN", "program": "dft", "energy_above_hull_meV_per_atom": 81, "magnetic_order": "none"}, "notes_on_the_results": {"notes": ["The free electrons' plasma energy is 2.21 eV (2.3 along a, 1.4 along b and 2.7 along c). The plasmon is given for light polarised along c, where the crystal conducts best. That polarisation's ε₁ first rises through zero at 0.61 eV, but with an ε₂ of 14 that is too damped to count as a plasmon. The lowest zero that is sharp, or has little loss, is the plasmon at 13.96 eV.", "Up to 8 eV, the mean ε₂ of the transitions between bands has local peaks of 23 at 1.2 eV and 21 at 2.2 eV. For light polarised along c, the ε₂ of the transitions between bands is already over 1 at 0.3 eV, the lowest energy that is looked at, so no onset is given. A clear window, in which it stays under 1 just above the plasmon, is looked for only where the plasmon lies under 5 eV.", "At 633 nm, depending on the polarisation, it reflects 46% along a, 45% along b and 48% along c, a contrast of 3 points.", "The absorption of a small sphere of it in water has no strong, clear peak between 0.5 and 5 eV, but rises to 57 μm² per μm³ by 5 eV. The sphere's plasmon needs ε₁ near −3.5 and a small ε₂.", "From 3.90 eV to 4.69 eV, ε₁ is negative for one polarisation and positive for another, and that is the widest of several such stretches. But to count as hyperbolic it has to be larger in size than ε₂ in both, and no such range is 0.05 eV wide. Within that stretch it comes nearest at 4.08 eV, where ε is 0.01 + 8.5i along a, −3.2 + 8.7i along b and 1.2 + 8.5i along c."]}, "run_times": {"this_property": ["r²SCAN single point with independent-particle optics (14 atoms, 256 k-points, 200 bands, k·p interpolation between the k-points): 4.0 min on 4 vCPUs (Intel Xeon)."]}}